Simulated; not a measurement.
{"formula": "BaSi6ON8", "space_group": "Imm2", "property": "point defect", "of": {"defect": "C on O's site"}, "method": {"name": "HSE06 supercell at one k-point, with the atoms held where r²SCAN left them after a search in PBEsol, and corrected for its size", "program": "VASP 6.6.1, with our DFT code for the band gap and the permittivities, and pydefect 0.10.1 for the correction", "known_error": "Only two deep acceptors' levels were checked, which were 0.06 and 0.13 eV deeper than measured."}, "notes": ["Charges from +2 to −2 were calculated, in a supercell of 64 atoms whose images lie 9.5 Å apart. There, at one mean-value k-point, away from Γ, VASP relaxed 14 defect structures with PBEsol, and then, with r²SCAN, the best at each charge that the defect held. A relaxation stops, often at its first step in the second functional, once it is predicted to gain under 4 meV more in the first or 8 meV in the second, and that gain is counted. One that runs out of steps may have up to 50 meV left. The size correction (after Kumagai and Oba) uses a static permittivity of 11.3 to 11.9 by axis.", "Only the nearest neighbours are listed, so longer bonds may be left out.", "The remaining notes are on the crystal's structure and ground state.", "The gap in r²SCAN is typically 20 to 30% too narrow, by our tests."], "caution": "Some of these results are doubtful; see the notes after them.", "structure": {"cell": {"a": 8.12, "b": 9.717, "c": 4.841}, "sites": [["Ba", "2a", 0, 0, 0], ["Si", "4d", 0, 0.339, 0.4615], ["Si", "8e", 0.1959, 0.3406, 0.9653], ["O", "2b", 0, 0.5, 0.379], ["N", "4c", 0.2282, 0, 0.4356], ["N", "4d", 0, 0.3121, 0.8111], ["N", "8e", 0.1747, 0.2776, 0.3037]], "relaxed_in": "r²SCAN", "starting_structure": "a calculated one from the Materials Project"}, "values": {"host_band_gap_eV": 5.62, "stable_charges": [2, 1, 0, -1, -2], "transition_levels": [{"charges": "+2/+1", "above_valence_band_eV": 1.19, "below_conduction_band_eV": 4.44}, {"charges": "+1/0", "above_valence_band_eV": 2.27, "below_conduction_band_eV": 3.35}, {"charges": "0/-1", "above_valence_band_eV": 2.93, "below_conduction_band_eV": 2.7}, {"charges": "-1/-2", "above_valence_band_eV": 3.43, "below_conduction_band_eV": 2.19}]}, "ground_state": {"method": "r²SCAN", "program": "our DFT code", "energy_above_hull_meV_per_atom": 0, "magnetic_order": "none"}, "notes_on_the_results": {"notes": ["VASP then ran HSE06 on five of the defect's structures and on the perfect cell, with the atoms held. Those are the states that were stable in r²SCAN or might become so, and the hybrid hasn't tested any other charge. The valence-band top is the perfect cell's highest level, moved by r²SCAN's step from its k-point to the true top, and the gap of 5.6 eV is HSE06's by our DFT code.", "As the Fermi level rises through the gap, the defect's charge goes from +2 to +1, then 0, then −1, then −2. (+2/+1) lies 1.19 eV above the valence-band top and 4.44 eV below the conduction-band bottom. (+1/0) lies 2.27 eV above the valence-band top and 3.35 eV below the conduction-band bottom. (0/−1) lies 2.93 eV above the valence-band top and 2.70 eV below the conduction-band bottom. (−1/−2) lies 3.43 eV above the valence-band top and 2.19 eV below the conduction-band bottom.", "Counting from the valence-band top, the study from r²SCAN's energies, in the same gap, has (+2/+1) at 1.18 eV; (+1/0) at 2.36 eV; (0/−1) at 2.71 eV; (−1/−2) at 3.59 eV.", "At a charge of −2, it has 2 Si at 1.74 Å, where O had 2 Si at 1.61 Å, and lies 0.7 Å off the site. At a charge of −1, with one unpaired electron and 65% of the atoms' spin on one C, it has 2 Si at 1.75 Å, where O had 2 Si at 1.61 Å, and lies 0.5 Å off the site. At a charge of 0, it has 1 N at 1.55 Å and 2 Si at 1.79 Å, where O had 2 Si at 1.61 Å, and lies 0.7 Å off the site, and one N atom has moved 0.9 Å towards the defect's site. At a charge of +1, with one unpaired electron and 60% of the atoms' spin on one C, it has 1 N at 1.44 Å, where O had 2 Si at 1.61 Å (of which 2 Si are now 1.84 Å away), and lies 0.7 Å off the site, and one N atom has moved 1.0 Å towards the defect's site. At a charge of +2, it has 1 N at 1.33 Å, where O had 2 Si at 1.61 Å (of which 2 Si are now 1.89 Å away), and lies 0.6 Å off the site, and one N atom has moved 1.1 Å towards the defect's site.", "HSE06 often makes so wide a gap too narrow, by a few tenths of an eV or, in the widest, by over 2 eV, so levels may lie further from one edge or both than is given, and one just inside the true gap may be missed."]}, "run_times": {"this_property": ["Our DFT code, r²SCAN single point (16 atoms, 45 k-points): 7 s on 4 vCPUs (AMD EPYC).", "Our DFT code, HSE06 single point with band energies (16 atoms, 32 k-points, bands at 3 k-points): 35 s on 16 vCPUs (AMD EPYC).", "Our DFT code, r²SCAN single point with band energies (16 atoms, 108 k-points, bands at 4 k-points): 18 s on 4 vCPUs (AMD EPYC).", "Our DFT code, r²SCAN DFPT Γ-point phonons, permittivity and Born charges with their ground state (16 atoms, 45 k-points, further k-points of its own for the field's response): 31 s on 16 vCPUs (AMD EPYC).", "pydefect, finite-size charge corrections, 18 runs: 1 to 6 s each on 4 vCPUs, summing to 36 s.", "Its runs, timed or not, include those on the perfect crystal, and the semilocal search for the defect's structures."]}}